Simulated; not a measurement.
{"material": "amorphous SiO₂/largely crystalline HfO₂ with an oxide layer of Ra, at 3.6×10¹⁴ cations/cm²", "family": "thinner and thicker dipole layers between amorphous silica and largely crystalline hafnia", "design": {"dopant": "Ra", "codopant": null, "share": 50, "cations": 4}, "added_cations_1e14_per_cm2": {"Ra": 3.63}, "method": "Learned potentials made this structure. NEP89 quenched the two films, and PET-MAD relaxed them, and then, with every mass set to 25 u, melted the middle of the stack at 5000 K, held it at 3200 K for 4.5 ps, cooled it to 1400 K in 9 ps and then to 100 K, and relaxed it. r²SCAN at 500 eV (PAW, Γ point, dipole correction) then relaxed it for up to 12 steps, towards 0.12 eV/Å. Atoms tagged 0 stayed where the potentials put them, and those tagged 2 moved as one body. The undoped stacks' and crystalline oxides' values were calculated beforehand in the DFT code, with the same PAW files. A threshold shift is the vacuum step of a blank, which is the same stack with a layer of HfO₂, less this stack's. The blank's layer has as many cations as this one. What HSE06 adds to the blank is taken from a blank with eight. No cell was tested for whether bonds still join the silica to the hafnia.", "check_against_measurements": "At this dose the method failed its check. With La, Al and Y, mean shifts from the blank were 0.165 V off, where predicting no shift gives 0.166, though the three came out in the measured order. From the stack with no layer, which wasn't the check's zero, they were 0.05 V off. The measured values were interpolated or scaled from other doses, and the other elements and quantities are unchecked at this one. No measured shift was compared for Ra.", "limits": "There is no silicon channel, gate metal or fixed charge, and the layer was put at the interface by hand. The potentials have no explicit long-range electrostatics. PET-MAD's energies favour large dipoles more than r²SCAN's do, so it probably exaggerates differences between layers. The slab's free faces can set its gap. The melt's height is fixed by an assumed volume for each oxide, which the added thickness mostly repeats.", "note": "This is one small glass. Its step scatters from glass to glass by 0.6 to 1.2 V, depending on the layer, so only the mean of many is a prediction. A state's shares are as the DFT code divides it among the atoms, and another division would give other shares.", "zero_of_the_shifts": "The blank only adds HfO₂ to HfO₂, which should shift nothing, yet its vacuum step lies 0.21 ± 0.05 V from that of the stack with no layer, for an unknown cause. So the zero of these shifts is unsure by about that much, and those from the blank were mostly more negative than the measured ones.", "threshold_shift_of_all_cells_V": {"mean": -0.875, "standard_error": 0.082, "cells": 128, "mean_from_the_stack_with_no_layer": -0.662}, "r2SCAN": {"vacuum_step_hafnia_less_silica_eV": -1.064, "slab_gap_eV": 3.911, "highest_filled_state_shares": {"O": 0.92, "Si": 0.04, "Hf": 0.01, "Ra": 0.04}, "lowest_empty_state_shares": {"O": 0.57, "Si": 0.03, "Hf": 0.22, "Ra": 0.18}, "threshold_shift_V": -0.774, "largest_force_left_eV_per_angstrom": 0.076, "dopants": {"Ra": {"effective_coordination_number": 5.78, "oxygen_bond_angstrom": 2.774, "share_of_its_oxygens_on_Si": 0.55, "share_of_its_oxygens_on_Hf": 0.55}}, "Si_O_Si_bridges": 45, "oxygens_on_one_Si": 6, "O_O_bonds": 0}, "structure_from_the_learned_potentials": {"cell_angstrom": [10.5, 10.5, 28.0], "elements": "O Si Si O O Si Si O O Si O O O O O O Si Si O O O O O Si O O O O O Si O O Si Si Si O O O O O Si O Si O O Si O Si O O O O O O Si Si Si O Si O Si O O O O O Si Si Si O O O O O O O Hf O O Hf Hf O Hf O Hf O O Hf O O O Hf O O Hf O Hf O O Hf O O O O Hf O O O Hf Hf O O O Hf O Hf O Hf O O O Hf O Hf O Hf O O O Hf O O Hf O O Hf O Hf O O O Hf O O O O Ra O O Ra Ra Ra", "tags": "01110110100100100000110011110000010110001101001101000110001101001101100012212112121121211212222111121122221221122221211121122112121112212211212211111111", "positions_angstrom": [[3.617, 1.126, 7.41], [0.077, 2.897, 11.043], [7.455, 0.853, 14.049], [8.309, 0.447, 10.484], [2.63, 7.328, 5.583], [7.301, 6.99, 11.773], [2.85, 1.663, 11.376], [6.095, 4.151, 5.82], [7.581, 8.618, 11.609], [1.507, 3.139, 6.206], [9.418, 0.23, 6.037], [2.07, 8.578, 9.93], [2.141, 4.634, 5.967], [0.182, 6.115, 6.029], [6.084, 2.723, 10.212], [10.441, 2.784, 5.874], [6.279, 2.517, 6.01], [1.749, 6.162, 6.359], [7.219, 9.412, 6.889], [8.988, 1.961, 7.96], [2.684, 0.098, 11.878], [9.601, 2.935, 12.266], [2.459, 2.173, 5.309], [8.832, 9.543, 6.99], [7.028, 6.688, 13.322], [5.946, 6.647, 10.91], [8.477, 6.064, 11.071], [4.321, 8.606, 11.09], [9.32, 8.074, 6.593], [2.61, 7.685, 8.679], [4.846, 8.746, 6.35], [6.202, 2.205, 7.609], [6.778, 5.261, 6.811], [8.637, 9.867, 11.656], [9.443, 6.507, 6.965], [10.494, 1.616, 10.007], [6.373, 1.23, 12.809], [1.699, 2.822, 7.801], [9.465, 6.393, 8.596], [7.808, 2.2, 5.559], [0.38, 7.713, 12.027], [6.296, 3.84, 12.655], [3.26, 8.761, 6.126], [0.449, 6.692, 10.779], [5.09, 1.649, 5.294], [9.194, 1.832, 6.335], [2.982, 1.466, 9.801], [2.762, 9.071, 11.304], [9.324, 9.931, 8.488], [10.323, 4.272, 10.128], [3.969, 6.852, 8.992], [2.619, 8.9, 7.604], [6.53, 4.688, 8.31], [10.119, 9.143, 11.628], [5.87, 2.544, 11.852], [3.077, 2.262, 8.437], [6.088, 8.315, 7.256], [6.265, 6.781, 6.766], [9.779, 5.8, 10.082], [1.642, 2.708, 11.659], [3.602, 1.123, 5.779], [4.198, 2.309, 12.02], [8.343, 5.433, 6.466], [1.749, 6.509, 7.967], [7.178, 10.036, 15.03], [10.226, 7.103, 13.344], [5.746, 3.326, 8.687], [9.268, 0.904, 9.21], [5.065, 7.604, 9.981], [5.972, 8.356, 8.889], [3.092, 10.142, 5.276], [4.138, 3.494, 8.537], [6.525, 0.919, 17.177], [0.175, 7.888, 20.7], [0.224, 9.639, 22.655], [9.292, 2.643, 18.603], [1.59, 9.637, 21.18], [1.263, 2.646, 19.059], [6.585, 2.696, 18.962], [6.839, 2.63, 21.199], [10.444, 7.851, 18.56], [5.427, 0.885, 20.71], [7.827, 2.575, 17.154], [3.843, 4.1, 16.97], [9.43, 4.381, 22.291], [6.498, 7.816, 16.997], [8.282, 9.635, 22.72], [10.452, 4.421, 18.496], [1.363, 4.331, 17.017], [7.95, 4.38, 20.912], [9.263, 6.143, 18.821], [6.838, 6.131, 21.198], [3.025, 9.635, 22.715], [8.284, 6.134, 22.72], [1.589, 2.636, 21.178], [6.56, 9.588, 18.983], [5.164, 7.901, 18.576], [1.312, 8.009, 16.995], [8.665, 0.162, 13.1], [6.842, 9.632, 21.194], [1.276, 9.613, 19.07], [4.014, 2.622, 18.969], [5.468, 2.63, 22.671], [5.423, 4.38, 20.712], [1.588, 6.137, 21.18], [2.705, 7.888, 20.896], [1.287, 6.158, 18.933], [7.953, 7.882, 20.907], [9.429, 7.883, 22.29], [5.212, 4.343, 18.55], [9.026, 0.768, 16.922], [5.424, 7.876, 20.712], [8.283, 2.63, 22.724], [9.431, 0.884, 22.289], [5.469, 6.129, 22.671], [2.623, 9.7, 17.574], [0.173, 4.386, 20.699], [5.179, 0.925, 18.638], [9.256, 9.574, 18.723], [3.325, 6.203, 15.217], [0.226, 2.636, 22.656], [2.567, 2.591, 17.554], [6.561, 6.122, 19.031], [4.172, 4.384, 22.292], [5.468, 9.633, 22.661], [2.664, 6.152, 17.044], [4.078, 6.13, 18.523], [2.707, 0.885, 20.894], [6.536, 4.435, 16.959], [4.172, 7.884, 22.292], [4.039, 9.673, 18.987], [9.003, 7.844, 16.857], [10.334, 0.85, 18.554], [2.703, 4.389, 20.896], [0.225, 6.134, 22.657], [7.72, 9.674, 17.279], [0.178, 0.89, 20.698], [4.173, 0.883, 22.291], [7.729, 2.183, 14.973], [1.272, 0.844, 17.096], [7.956, 0.883, 20.904], [7.829, 6.129, 17.428], [3.026, 2.636, 22.707], [3.026, 6.138, 22.712], [3.754, 0.902, 17.051], [9.027, 4.49, 16.866], [4.421, 4.046, 14.406], [1.929, 8.216, 12.429], [3.835, 8.176, 16.972], [10.349, 9.14, 14.874], [5.151, 8.247, 14.478], [8.805, 4.639, 13.825]]}, "structure_after_r2SCAN": {"cell_angstrom": [10.5, 10.5, 28.0], "elements": "O Si Si O O Si Si O O Si O O O O O O Si Si O O O O O Si O O O O O Si O O Si Si Si O O O O O Si O Si O O Si O Si O O O O O O Si Si Si O Si O Si O O O O O Si Si Si O O O O O O O Hf O O Hf Hf O Hf O Hf O O Hf O O O Hf O O Hf O Hf O O Hf O O O O Hf O O O Hf Hf O O O Hf O Hf O Hf O O O Hf O Hf O Hf O O O Hf O O Hf O O Hf O Hf O O O Hf O O O O Ra O O Ra Ra Ra", "tags": "01110110100100100000110011110000010110001101001101000110001101001101100012212112121121211212222111121122221221122221211121122112121112212211212211111111", "positions_angstrom": [[3.617, 1.126, 7.41], [0.033, 2.858, 11.032], [7.265, 0.896, 13.85], [8.229, 0.447, 10.411], [2.63, 7.328, 5.583], [7.236, 6.979, 11.769], [2.831, 1.711, 11.352], [6.095, 4.151, 5.82], [7.504, 8.604, 11.562], [1.507, 3.139, 6.206], [9.418, 0.23, 6.037], [2.039, 8.594, 9.9], [2.141, 4.634, 5.967], [0.182, 6.115, 6.029], [6.061, 2.658, 10.141], [10.441, 2.784, 5.874], [6.279, 2.517, 6.01], [1.749, 6.162, 6.359], [7.219, 9.412, 6.889], [8.988, 1.961, 7.96], [2.695, 0.139, 11.858], [9.573, 2.783, 12.254], [2.459, 2.173, 5.309], [8.832, 9.543, 6.99], [6.88, 6.673, 13.292], [5.903, 6.626, 10.872], [8.429, 6.084, 11.06], [4.276, 8.616, 11.073], [9.32, 8.074, 6.593], [2.61, 7.685, 8.679], [4.846, 8.746, 6.35], [6.202, 2.205, 7.609], [6.778, 5.261, 6.811], [8.549, 9.861, 11.578], [9.443, 6.507, 6.965], [10.482, 1.59, 9.976], [6.223, 1.174, 12.595], [1.699, 2.822, 7.801], [9.465, 6.393, 8.596], [7.808, 2.2, 5.559], [0.317, 7.757, 12.028], [6.359, 3.832, 12.482], [3.26, 8.761, 6.126], [0.41, 6.716, 10.789], [5.09, 1.649, 5.294], [9.194, 1.832, 6.335], [2.971, 1.452, 9.786], [2.713, 9.112, 11.268], [9.324, 9.931, 8.488], [10.263, 4.272, 10.171], [3.969, 6.852, 8.992], [2.619, 8.9, 7.604], [6.53, 4.688, 8.31], [10.047, 9.177, 11.575], [5.815, 2.552, 11.758], [3.077, 2.262, 8.437], [6.088, 8.315, 7.256], [6.265, 6.781, 6.766], [9.744, 5.811, 10.101], [1.602, 2.72, 11.607], [3.602, 1.123, 5.779], [4.136, 2.439, 11.973], [8.343, 5.433, 6.466], [1.749, 6.509, 7.967], [6.933, 10.105, 14.814], [10.144, 7.185, 13.332], [5.746, 3.326, 8.687], [9.244, 0.9, 9.199], [5.049, 7.617, 9.976], [5.972, 8.356, 8.889], [3.092, 10.142, 5.276], [4.138, 3.494, 8.537], [6.159, 1.051, 16.843], [-0.262, 8.021, 20.328], [-0.213, 9.772, 22.282], [8.901, 2.759, 18.277], [1.153, 9.771, 20.808], [0.876, 2.772, 18.672], [6.166, 2.844, 18.6], [6.402, 2.764, 20.826], [10.056, 7.967, 18.198], [4.99, 1.019, 20.338], [7.461, 2.693, 16.828], [3.445, 4.235, 16.587], [8.993, 4.515, 21.918], [6.145, 7.939, 16.655], [7.845, 9.768, 22.348], [10.053, 4.55, 18.143], [0.955, 4.481, 16.652], [7.513, 4.514, 20.539], [8.852, 6.264, 18.495], [6.402, 6.265, 20.826], [2.588, 9.769, 22.342], [7.847, 6.268, 22.348], [1.152, 2.77, 20.805], [6.149, 9.722, 18.622], [4.771, 8.046, 18.19], [0.985, 8.099, 16.697], [8.522, 0.203, 12.985], [6.405, 9.766, 20.822], [0.874, 9.757, 18.709], [3.603, 2.766, 18.596], [5.032, 2.764, 22.298], [4.986, 4.514, 20.34], [1.151, 6.271, 20.808], [2.268, 8.021, 20.524], [0.868, 6.264, 18.61], [7.516, 8.016, 20.534], [8.992, 8.017, 21.918], [4.797, 4.49, 18.157], [8.674, 0.889, 16.599], [4.987, 8.01, 20.339], [7.846, 2.764, 22.351], [8.994, 1.018, 21.917], [5.032, 6.263, 22.298], [2.266, 9.833, 17.247], [-0.264, 4.52, 20.326], [4.783, 1.064, 18.267], [8.875, 9.707, 18.4], [2.988, 6.386, 14.889], [-0.211, 2.77, 22.283], [2.189, 2.732, 17.161], [6.149, 6.247, 18.664], [3.735, 4.518, 21.92], [5.031, 9.767, 22.289], [2.255, 6.257, 16.641], [3.677, 6.284, 18.12], [2.27, 1.018, 20.522], [6.14, 4.579, 16.574], [3.735, 8.017, 21.92], [3.63, 9.814, 18.677], [8.664, 7.969, 16.562], [9.97, 0.974, 18.187], [2.266, 4.523, 20.524], [-0.212, 6.268, 22.284], [7.367, 9.781, 16.945], [-0.259, 1.024, 20.326], [3.736, 1.017, 21.918], [7.475, 2.259, 14.718], [0.9, 0.955, 16.704], [7.518, 1.017, 20.531], [7.45, 6.273, 17.088], [2.589, 2.77, 22.334], [2.589, 6.271, 22.339], [3.383, 1.031, 16.706], [8.64, 4.608, 16.552], [4.493, 4.431, 14.144], [1.869, 8.292, 12.397], [3.52, 8.405, 16.585], [10.159, 9.436, 14.691], [4.88, 8.376, 14.204], [8.781, 4.641, 13.711]]}, "run_times": ["melt and quench of 2 cells with the learned potential PET-MAD, 64 runs (152 atoms): 1,861 to 4,522 s each on 4 vCPUs (AMD EPYC, Intel Xeon).", "r²SCAN relaxation, 128 runs (152 atoms): 225 to 1,373 s each on 16 vCPUs (AMD EPYC, Intel Xeon).", "HSE06 single point, 4 runs (152 atoms): 377 to 443 s each on 16 vCPUs (AMD EPYC)."]}